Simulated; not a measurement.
{"formula": "MgV2O6", "space_group": "C2/m", "property": "point defect", "of": {"defect": "O vacancy", "site": ["O", "4i", 0.3488, 0, 0.8853]}, "method": {"name": "r²SCAN supercell at one k-point, searched from several starting structures in PBEsol, corrected for its size, and set against HSE06's band edges", "program": "VASP 6.6.1, with our DFT code for the band edges and the permittivity, and pydefect 0.10.1 for the correction", "known_error": "Seven anion vacancies' levels were 0.6 eV from measured ones on average; formation energies were 0.5 eV off for Schottky and Frenkel pairs, nearly all in halides, and a like calculation of neutral oxygen vacancies was 0.8 eV off."}, "notes": ["In such a compound of V, HSE06's gap may be too wide as well as too narrow, and the levels' depths err with it. The edges' error also passes into the formation energies of charged states, and of those with a shallow or localised carrier.", "The remaining notes are on the crystal's structure and ground state.", "A real form can lie above another if it is made at high pressure or temperature. DFT can also misrank two forms, as r²SCAN puts rutile above anatase, and hcp Co above bcc.", "In our tests on thirteen oxides of pentavalent V, the gap in r²SCAN was from 13% narrower than the measured one to 30% wider, and more often wider."], "caution": "Some of these results are doubtful; see the notes after them.", "structure": {"cell": {"a": 9.327, "b": 3.439, "c": 6.784, "beta": 111.58}, "sites": [["Mg", "2a", 0, 0, 0], ["V", "4i", 0.1952, 0, 0.6596], ["O", "4i", 0.0416, 0, 0.7267], ["O", "4i", 0.3085, 0, 0.4364], ["O", "4i", 0.3488, 0, 0.8853]], "relaxed_in": "r²SCAN", "starting_structure": "a measured one from the Crystallography Open Database"}, "values": {"host_band_gap_eV": 4.16, "stable_charges": [2, 1, 0], "further_charges_may_be_stable": true, "transition_levels": [{"charges": "+2/+1", "above_valence_band_eV": 2.44, "below_conduction_band_eV": 1.72}, {"charges": "+1/0", "above_valence_band_eV": null, "below_conduction_band_eV": null}], "formation_energy_with_fermi_level_at_valence_band_top_eV": {"+2": -3.73, "+1": -1.29, "0": null}, "formation_energy_with_fermi_level_in_mid_gap_eV": 0.43, "growth_for_these_energies": {"favours_the_defect": "most", "chemical_potentials_from_elements_at_0_K_eV": {"O": -1.38}, "in_equilibrium_with": ["solid Mg₂V₂O₇ from the Materials Project", "solid V₆O₁₃ from the Materials Project"]}, "opposite_growth": {"chemical_potentials_from_elements_at_0_K_eV": {"O": -1.1}, "in_equilibrium_with": ["O₂ gas at 1000 K and 1 bar"], "adds_to_formation_energy_eV": 0.28}, "unpaired_electrons": {"+2": 0, "+1": 1}, "capture_of_a_carrier": {"charge_before": 1, "captures": "hole", "zero_phonon_line_eV": 2.44, "relaxation_energy_eV": 0.59, "mean_phonon_energy_meV": 93, "huang_rhys_factor": 6.3, "classical_barrier_to_nonradiative_capture_eV": 1.45, "emission_peak_if_radiative_eV": 1.85, "emission_width_at_300_K_eV": 0.57}}, "ground_state": {"method": "r²SCAN", "program": "our DFT code", "energy_above_hull_meV_per_atom": 13, "magnetic_order": "none"}, "notes_on_the_results": {"notes": ["Charges from +2 to 0 were calculated, in a supercell of 72 atoms whose images lie 9.7 Å apart. There, at one mean-value k-point, away from Γ, VASP relaxed six defect structures with PBEsol, and then, with r²SCAN, the best at each charge that the defect held. A relaxation stops, often at its first step in the second functional, once it is predicted to gain under 4 meV more in the first or 8 meV in the second, and that gain is counted. One that runs out of steps may have up to 50 meV left. The size correction (after Kumagai and Oba) uses a static permittivity of 8.1 to 19.4 by axis. Of three sites it is on the one that is lowest at a charge of +2, by 0.72 and 1.22 eV in PBEsol. Its other charges were started only there, and on another site its levels may differ.", "Aligned by the mean electrostatic potential, HSE06's valence-band top lies 0.66 eV below r²SCAN's, and its conduction-band bottom 0.54 eV above r²SCAN's, whose gap is 2.95 eV with the supercell's settings. Unless it is said below, a deep level stays put while those edges move, so its depth changes by that edge's shift.", "The level (+1/0) isn't given: a further electron may well be held like the one before it, but this method can't show how deeply. It isn't known whether the defect can turn negative.", "At a charge of +2, its nearest V (at first 1.67 Å away) moves about 0.75 Å outwards. At a charge of +1, with one unpaired electron and 65% of the atoms' spin on one V, its nearest V (at first 1.67 Å away) moves about 0.8 Å outwards.", "At a charge of +1 the defect can capture a hole from the valence-band top, which frees 2.44 eV. The atoms then move, by 1.0 amu^½ Å in mass-weighted distance, and give 0.59 eV to phonons, so the emission peaks at 1.85 eV. Of that relaxation, 0.26 eV is the correction for the cell's size, mostly for the ions' polarisation beyond it. The motion and its forces are only those within the cell. By the forces that set off that motion, the phonons' mean energy is 93 meV, and so the Huang–Rhys factor is 6.3. That makes the band 0.55 eV wide at half its height in the cold, and 0.57 eV at 300 K. The two states' parabolas cross 1.5 eV up, which is the classical barrier to capture without light. Any error in HSE06's gap passes into these energies. Stiff modes rule the phonons' mean energy, so the Huang–Rhys factor is a lower bound. The hole is taken from its band's edge, though by this method it first traps itself in this crystal, by 0.46 eV, which would lower the zero-phonon line by as much. In our tests in GaN, this method's emission peaks were 0.15 to 0.9 eV too low.", "These numbers aren't settled, and are only for information. With the Fermi level at the valence-band top, the formation energy came out at 2.70 eV or less at a charge of 0. A bound isn't a run's energy, but that of the next charge with a weakly bound carrier added.", "O₂ is taken as no richer than at 1000 K and 1 bar, and all else is at 0 K. With the Fermi level less than 1.86 eV above the valence-band top its energy is below zero, so it would form until it had pushed the Fermi level back.", "The remaining notes are on the crystal's structure and ground state.", "The crystal lies 13 meV per atom above another structure of this formula, one built by analogy with a form of NiV₂O₆, in space group C2/c."]}, "run_times": {"this_property": ["Our DFT code, r²SCAN single point (9 atoms, 108 k-points): 7 s on 4 vCPUs (AMD EPYC).", "Our DFT code, HSE06 single point with band energies (9 atoms, 108 k-points, bands at 6 k-points): 45 s on 16 vCPUs (AMD EPYC).", "Our DFT code, r²SCAN single point with band energies (9 atoms, 240 k-points, bands at 4 k-points): 8 s on 4 vCPUs (AMD EPYC).", "Our DFT code, r²SCAN DFPT Γ-point phonons, permittivity and Born charges with their ground state (9 atoms, 108 k-points, 108-point k-mesh for the density and further k-points of its own for the field's response): 13 s on 16 vCPUs (AMD EPYC).", "pydefect, finite-size charge corrections, 12 runs: 2 to 3 s each on 4 vCPUs (Intel Xeon), summing to 25 s.", "Its runs, timed or not, include those on the perfect crystal, and any on an element, but not those behind its hull of competing phases."]}}